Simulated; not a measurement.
{"step": "Ru(PF2)2(PF3)2* → Ru(PF2)(PF3)2* + PF2*", "face": "Ru(0001)", "about": "Part of a network of reactions for the thermal atomic layer deposition of Ru on itself. The slab was cut from the crystal at rev-vdW-DF2's lattice (a = 2.711, c = 4.276 Å), and is 6.4 Å thick, with its lowest 50% of atoms held. In rev-vdW-DF2's tests of this slab with Cl, CO and an adatom, a finer k-mesh than the energies' moved an energy of adsorption by up to 0.01 eV (0.5%), a wider cell (where the site was the same) by 0.01 eV (0.6%), and more held layers by 0.07 eV (3.3%), where the percentages are of those energies' mean size.", "method": "Plane-wave PAW DFT in our DFT code. rev-vdW-DF2 made the structures and vibrations, from starts that learned potentials proposed, and r²SCAN+rVV10, optB88-vdW and RPBE are single points on those structures. optB88-vdW is close kin to rev-vdW-DF2, so their agreement shows little, and RPBE has no dispersion, so it binds large fragments too weakly. A star marks what is adsorbed. Each fragment is alone in its cell on a clean face, where a film that grows is crowded and rough. Energies are electronic, with no zero-point energy unless they say so. The slab is Ru100, with its lowest 50 atoms held, in a cell of 1.59 nm² by 25 Å, with a dipole correction. Its k-mesh is 2×2 shifted for structures and 3×3 shifted for energies, which are extrapolated from a Gaussian smearing of 0.2 eV. Each energy had a search for lower electronic states. rev-vdW-DF2's also tested for a magnet, and the other methods have spin only where it found one. Wavenumbers are with the slab held still, so by the reduced mass the stretch of a bond to one of its atoms is too low, by up to about half where that atom is much the lighter. Reactants and products are each at their lowest found, and apart, from runs that aren't among those timed here. Atoms count as bonded within 1.22 times the sum of their covalent radii plus 0.1 Å, and hollows of different stacking aren't told apart.", "search": "The learned potential PET-MAD began 18 scans and 40 guesses with the bonds half made, and refined the lowest, which it also tried at 24 other places. Another learned potential climbed from 32 copies of the lowest tops. DFT tried 2 of the lowest paths, and a lower one may exist. Moves between sites and conformers are taken to be faster than the step. One calculator jumped between all these structures, which is the likely cause of any warning on its trajectory's energy.", "known_errors": ["Against 15 barriers of small molecules on Ru, Rh, Ir and NiAl, derived from measurements (three are those of functionals that match molecular beams, one of them RPBE), the mean absolute error was 0.41 eV (46% of the mean size) in rev-vdW-DF2, 0.50 (55%) in r²SCAN+rVV10, 0.35 (39%) in optB88-vdW and 0.16 (18%) in RPBE. On average rev-vdW-DF2 put the 7 from the gas 0.56 eV (77%) too low, the 5 splittings on the surface 0.29 eV (31%) too low and the 3 recombinations 0.28 eV (22%) too high. In rev-vdW-DF2, 29 differences between them of over 0.2 eV (0.87 on average) were 58% off, and 86% had the right sign. So rev-vdW-DF2 missed our pass mark (0.2 eV and 25%, with differences under 50% off and 85% right in sign). RPBE met it. Trends between faces are barely tested. No measured case had a halogen, a precursor or a large ligand, or was on Mo or a silicide.", "In all 26 whole reactions that were checked against tabulated enthalpies (of metal halides, carbonyls and RuO₄), all four methods put the way from the gaseous precursor to the film too far uphill, by a mean 1.6 to 1.9 eV a molecule (47% to 57% of the mean size). Their spread doesn't show this error, and how it's shared among the steps is unknown.", "A random 162 steps were searched again on PET-MAD alone, about three times as hard and from another seed. In rev-vdW-DF2 its top was over 0.1 eV lower (about 14% of a typical barrier) in 24, and that much higher in 11. Only 10 of the lower ones were converged saddles that lead to the products, and those were at most 0.5 eV lower.", "As a test of the program alone, VASP made r²SCAN+rVV10 single points on the same structures for 1099 steps of smaller fragments without spin. Its barriers differed from our DFT code's by a mean 0.004 eV (0.6% of their mean size), and by at most 0.03."], "outcome": "The top is a saddle that was converged on DFT's forces, with a negative curvature along its mode. DFT relaxations from its two sides gave the structures before and after it. Those could stop at 0.05 eV/Å, so either may be a shelf and no true minimum.", "top_above_the_reactants_eV": {"rev-vdW-DF2": 0.29, "r²SCAN+rVV10": 0.26, "optB88-vdW": 0.24, "RPBE": 0.2, "range": "0.09 eV, 36% of their mean size (0.05 eV without RPBE)"}, "reaction_energy_eV": {"rev-vdW-DF2": 0.17, "r²SCAN+rVV10": 0.21, "optB88-vdW": 0.15, "RPBE": -0.1, "range": "0.31 eV, 197% of their mean size (0.06 eV without RPBE)", "signs": "differ, but only by RPBE's"}, "rates": {"about": "By transition-state theory, at kT/h over the highest in free energy of the top and the two sides, with no tunnelling, diffusion or count of equivalent paths. Where two fragments meet, a constant is per site, and is to be multiplied by both coverages. The adsorbate's atoms vibrate harmonically on a rigid slab, with imaginary modes and those under 50 cm⁻¹ raised to that, which understates the entropy of what is loosely bound.", "°C": [200, 300, 400], "forward": {"rev-vdW-DF2_zero_point_change_to_the_top_eV": 0.0, "rev-vdW-DF2_prefactor_over_the_top_at_300_°C_per_s": "4.1e+12", "log10_rate_constant_per_s": {"rev-vdW-DF2": [9.5, 10.1, 10.5], "r²SCAN+rVV10": [9.8, 10.3, 10.7], "optB88-vdW": [10.0, 10.5, 10.8], "RPBE": [10.5, 10.9, 11.1], "range": [1.0, 0.8, 0.6], "range_without_RPBE": [0.5, 0.4, 0.3]}}, "backward": {"rev-vdW-DF2_zero_point_change_to_the_top_eV": 0.01, "rev-vdW-DF2_prefactor_over_the_top_at_300_°C_per_s": "5.9e+11", "log10_rate_constant_per_s": {"rev-vdW-DF2": [10.4, 10.6, 10.8], "r²SCAN+rVV10": [11.2, 11.3, 11.3], "optB88-vdW": [10.7, 10.9, 11.0], "RPBE": [8.5, 9.0, 9.4], "range": [2.7, 2.3, 1.9], "range_without_RPBE": [0.8, 0.7, 0.5]}}}, "in_rev-vdW-DF2": {"apart": {"Ru(PF2)2(PF3)2*": "Ru to 3 Ru; P to 3 Ru; P to 2 Ru", "Ru(PF2)(PF3)2*": "Ru to 3 Ru; P to 3 Ru", "PF2*": "P to 3 Ru"}, "along_the_path": {"before": {"eV_against_the_top_on_the_structures_mesh": -0.26, "parting_Ru1–P11_Å": 2.4, "bonded": "Ru to 3 Ru; P to 2 Ru; P to 3 Ru"}, "top": {"eV_against_the_top_on_the_structures_mesh": 0.0, "parting_Ru1–P11_Å": 3.36, "bonded": "Ru to 3 Ru; P to 2 Ru (×2)"}, "after": {"eV_against_the_top_on_the_structures_mesh": -0.04, "parting_Ru1–P11_Å": 3.76, "bonded": "Ru to 4 Ru; P to 2 Ru; P to 1 Ru"}}, "at_the_top": {"bonds_to_the_slab_Å": {"Ru1–Ru(s)": [2.62, 2.67, 2.9], "P11–Ru(s)": [2.25, 2.26], "P14–Ru(s)": [2.29, 2.96]}, "own_bonds_Å": {"Ru1–P3": 2.21, "F2–P3": 1.58, "P3–F4": 1.58, "P3–F5": 1.58, "Ru1–P7": 2.2, "F6–P7": 1.58, "P7–F8": 1.58, "P7–F9": 1.59, "F10–P11": 1.6, "P11–F12": 1.61, "Ru1–P14": 2.21, "F13–P14": 1.6, "P14–F15": 1.64}, "bader_charge_e": -0.35, "bader_charges_e": {"Ru1": -0.05, "F2": -0.79, "P3": 2.38, "F4": -0.8, "F5": -0.8, "F6": -0.79, "P7": 2.38, "F8": -0.79, "F9": -0.8, "F10": -0.8, "P11": 1.43, "F12": -0.8, "F13": -0.79, "P14": 1.47, "F15": -0.8}, "work_function_eV": {"clean": 5.29, "with_it": 5.79}, "d_band_centre_of_the_bonded_atoms_when_clean_eV": -1.46, "largest_move_of_a_slab_atom_Å": 0.13, "wavenumbers_cm-1": "26i 24 29 33 42 50 54 60 72 89 118 133 140 143 159 164 182 186 195 200 205 227 271 277 291 297 347 350 355 361 403 408 411 484 495 666 741 756 768 788 803 808 820 833 853", "structure_Å": "Ru1 0.00 0.00 2.21; F2 -1.52 -0.52 5.08; P3 -1.73 -0.41 3.52; F4 -3.00 0.53 3.55; F5 -2.50 -1.78 3.33; F6 0.78 1.69 4.92; P7 1.34 0.74 3.79; F8 2.09 -0.28 4.73; F9 2.60 1.62 3.39; F10 -1.68 2.93 3.01; P11 -0.61 3.29 1.87; F12 0.46 3.89 2.90; F13 0.13 -3.05 3.36; P14 0.67 -2.10 2.19; F15 2.24 -2.39 2.57; Ru(s) -1.38 -0.32 0.00; Ru(s) 1.47 -0.29 0.00; Ru(s) 0.07 2.02 0.13; Ru(s) -1.31 4.44 0.06; Ru(s) 0.07 -2.67 0.06"}}, "notes": ["Whatever has over nine atoms other than H is in a wider cell than the rest. Each energy is taken against its own cell's clean slab."], "run_times": ["a search for a fragment's poses with the learned potential PET-MAD (115 atoms): 1,567 s on 16 vCPUs (AMD EPYC).", "a search for a step's saddles with the learned potential PET-MAD (115 atoms): 2,153 s on 16 vCPUs (AMD EPYC).", "rev-vdW-DF2 search for a saddle and its ends in our DFT code, with the learned potential PET-MAD choosing the steps (115 atoms): 2,012 s on 16 vCPUs (AMD EPYC).", "rev-vdW-DF2 relaxation of a slab in our DFT code (100 atoms): 82 s on 16 vCPUs (AMD EPYC).", "rev-vdW-DF2 single point on a slab in our DFT code, with a search for lower electronic states, 3 runs (100 to 115 atoms): 47 to 1,325 s each on 16 vCPUs (AMD EPYC).", "r²SCAN+rVV10 single point on a slab in our DFT code, with a search for lower electronic states, 2 runs (100 to 115 atoms): 266 to 454 s each on 16 vCPUs (AMD EPYC).", "optB88-vdW single point on a slab in our DFT code, with a search for lower electronic states, 2 runs (100 to 115 atoms): 78 to 146 s each on 16 vCPUs (AMD EPYC).", "RPBE single point on a slab in our DFT code, with a search for lower electronic states, 2 runs (100 to 115 atoms): 54 to 89 s each on 16 vCPUs (AMD EPYC).", "searches for saddles and their ends with a learned potential, and not DFT (115 atoms): 22 s on one shared H100.", "rev-vdW-DF2 force constants of an adsorbate by finite differences in our DFT code, 3 runs (115 atoms): 1,315 to 1,552 s each on 16 vCPUs (AMD EPYC)."]}